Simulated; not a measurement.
{"material": "amorphous As₄₅Ge₂₅Se₃₀", "family": "selector and phase-change alloys", "design": {"base": "As", "second": "Se", "second_percent": 30, "third": "Ge", "third_percent": 25, "fourth": null, "fourth_percent": 0}, "nominal_atomic_percent": {"As": 45.0, "Ge": 25.0, "Se": 30.0}, "method": "One cell of this glass, which learned potentials quenched from the melt and DFT then relaxed. One cell's values scatter about the glass's. The melts were cooled under a load, which was chosen to bring six trial glasses near their measured densities. So fast a quench leaves more disorder than a real glass has, and the composition may really crystallise or unmix. VASP then calculated the cells in r²SCAN+rVV10 at one k-point, without spin. A cell counts as relaxed if no force is over 0.15 eV/Å. A learned potential proposes how the ions follow a strain or a field, and directions in which it slides are pinned. That can leave one cell's modulus a fifth too high. The moduli are Voigt's averages, an upper bound. Neighbours are counted within 0.4 Å of the sum of their covalent radii but not across four-membered rings, and their means are over the atoms. The mean bond length averages each kind of bond's median. The formation energy is from the elements' crystals and molecules, whose runs had their own cutoff and k-meshes, with no correction. The electrons' responses are plain r²SCAN's. The spectrum is of independent electrons on a finer mesh, with the empty bands raised by HSE06's shift. Tauc's line is fitted where α is 100,000 to 400,000 per cm. The index is at 1550 nm, from that spectrum alone. The index leaves out the defects' absorption, below the Tauc gap or under 0.25 eV in r²SCAN. A nearly gapless cell's index can be a fifth from the others'.", "check_against_measurements": {"summary": "Against measurements on chalcogenide films and glasses, this method's mean error, and its root-mean-square error in a change, were: density 3% low and 4% (32 cases, and 1 with no value); Young's modulus 14% low and 20% (32 cases); index 7% high and 11% (18 cases); dielectric constant κ 4% high and 24% (8 cases, and 2 with no value); Tauc gap 22% low and 29% (27 cases). Over amorphous materials of all sorts, they were 1% high and 2% for 50 bond lengths, and 1% high and 13% for 53 coordination numbers. Between like materials the Tauc gap did no better than predicting no change. There were too few cases to judge dielectric constant κ. No formation energy or thermal conductivity was compared.", "properties": {"density": {"bar": "met", "least_change_taken_as_resolved": "10%"}, "Young's modulus": {"bar": "missed, with an error in a change of 20%, against a bar of 13% and 44% for predicting no change", "least_change_taken_as_resolved": "22%"}, "refractive index": {"bar": "missed, with an error in a change of 11%, against a bar of 3.5% and 22% for predicting no change", "least_change_taken_as_resolved": "13%"}, "mean bond length": {"bar": "missed, with an error in a change of 2.7% among films, against a bar of 2% and 22% for predicting no change", "least_change_taken_as_resolved": "4%"}, "mean coordination number": {"bar": "missed, with an error in a change of 13% (15% among films), against a bar of 10% and 69% for predicting no change", "least_change_taken_as_resolved": "17%"}}, "failed": {"Tauc gap, between like materials": "an error in a change of 29%, against a bar of 9% and 24% for predicting no change"}}, "atoms_in_the_cell": {"As": 44, "Ge": 25, "Se": 30}, "density_g_per_cm3": 4.653, "youngs_modulus_gpa": 28.737, "mean_coordination": 2.949, "mean_bond_length_angstrom": 2.454, "formation_energy_ev_per_atom": -0.02, "bulk_modulus_gpa": 22.07, "shear_modulus_gpa": 11.199, "failures": [], "structure_from_the_learned_potential": {"cubic_cell_side_angstrom": 13.866, "positions_angstrom": {"As": [[1.814, 8.654, 4.237], [7.731, 1.056, 6.053], [6.58, 10.856, 1.72], [11.343, 7.109, 12.017], [9.006, 7.681, 0.18], [3.141, 11.075, 0.48], [10.27, 8.34, 3.744], [6.399, 6.114, 7.219], [4.185, 12.979, 13.207], [11.898, 8.991, 9.078], [4.071, 7.299, 1.468], [2.819, 8.983, 6.503], [10.659, 10.384, 2.418], [12.107, 13.349, 5.831], [8.597, 7.102, 9.982], [6.055, 2.829, 5.505], [6.905, 8.176, 8.517], [10.104, 8.917, 10.776], [8.462, 3.206, 9.23], [3.235, 2.135, 11.369], [1.913, 0.206, 10.544], [4.765, 7.349, 3.93], [6.452, 4.647, 9.205], [8.053, 9.083, 4.579], [2.56, 2.819, 13.646], [7.339, 0.646, 2.55], [12.643, 13.463, 9.154], [5.549, 5.417, 1.008], [13.613, 3.255, 9.586], [6.387, 13.374, 4.618], [5.262, 2.038, 2.46], [11.776, 9.154, 5.517], [6.731, 10.514, 10.471], [1.297, 10.99, 6.744], [0.669, 1.137, 8.639], [10.737, 7.798, 7.265], [6.454, 12.883, 0.272], [0.983, 8.12, 13.393], [8.997, 1.929, 4.114], [12.782, 6.865, 10.019], [12.468, 8.556, 13.709], [4.465, 1.136, 4.64], [9.269, 11.873, 3.81], [13.85, 1.464, 2.387]], "Ge": [[1.029, 7.654, 10.999], [3.534, 0.883, 1.016], [5.172, 12.028, 7.136], [7.134, 1.431, 10.315], [7.934, 3.773, 12.882], [13.828, 4.947, 3.857], [4.994, 9.444, 0.496], [8.624, 9.026, 7.001], [2.086, 3.875, 10.053], [11.601, 2.849, 5.15], [7.645, 12.101, 12.132], [7.229, 6.826, 4.084], [3.38, 6.188, 7.131], [7.773, 6.158, 1.715], [0.29, 1.95, 0.012], [0.141, 5.484, 0.21], [13.716, 7.238, 4.993], [8.769, 10.042, 0.907], [1.565, 10.379, 12.593], [10.583, 11.397, 5.832], [13.507, 4.327, 7.374], [7.474, 7.451, 12.156], [0.077, 0.145, 12.198], [10.623, 0.063, 3.888], [5.313, 2.981, 7.835]], "Se": [[0.434, 3.07, 5.466], [8.222, 5.425, 5.754], [11.849, 0.607, 11.166], [2.838, 12.791, 6.896], [6.117, 5.44, 12.482], [1.514, 4.64, 2.086], [1.838, 13.731, 2.389], [8.606, 13.483, 10.441], [0.812, 10.839, 4.351], [5.483, 8.857, 11.978], [11.259, 4.638, 6.833], [9.695, 11.495, 13.134], [8.997, 11.302, 7.633], [2.828, 6.049, 10.693], [1.982, 9.76, 10.296], [8.913, 4.089, 1.134], [3.005, 3.615, 7.744], [3.521, 5.468, 4.735], [0.725, 6.521, 7.243], [4.943, 9.881, 5.995], [4.862, 11.614, 9.697], [12.631, 3.583, 13.226], [11.111, 0.696, 7.653], [12.318, 6.808, 1.484], [6.5, 1.926, 12.601], [9.605, 3.846, 11.217], [5.271, 0.894, 8.957], [13.54, 11.778, 12.951], [11.726, 4.145, 3.08], [11.945, 0.046, 1.905]]}}, "structure_relaxed_by_dft": {"cubic_cell_side_angstrom": 13.873, "positions_angstrom": {"As": [[2.013, 8.401, 4.175], [7.748, 1.098, 6.03], [6.572, 10.876, 1.664], [11.351, 7.158, 12.005], [9.033, 7.697, 0.169], [3.089, 11.004, 0.533], [10.38, 8.486, 3.731], [6.471, 6.113, 7.181], [4.106, 12.928, 13.261], [12.024, 9.001, 9.084], [4.092, 7.226, 1.434], [2.883, 8.964, 6.462], [10.646, 10.53, 2.362], [12.002, 13.412, 5.801], [8.63, 7.087, 9.966], [6.065, 2.874, 5.436], [6.948, 8.174, 8.493], [10.146, 8.949, 10.714], [8.468, 3.201, 9.134], [3.324, 2.002, 11.38], [1.93, 0.115, 10.572], [4.837, 7.332, 3.868], [6.465, 4.66, 9.171], [8.108, 9.004, 4.554], [2.587, 2.803, 13.613], [7.321, 0.683, 2.521], [12.661, 13.493, 9.14], [5.671, 5.39, 1.053], [13.746, 3.244, 9.791], [6.409, 13.369, 4.616], [5.189, 2.045, 2.474], [11.786, 9.497, 5.475], [6.708, 10.489, 10.322], [1.249, 10.866, 6.378], [0.697, 1.151, 8.69], [10.904, 7.956, 7.138], [6.439, 12.873, 0.194], [0.989, 8.02, 13.449], [8.919, 2.038, 4.044], [12.835, 6.85, 10.041], [12.493, 8.526, 13.786], [4.452, 1.132, 4.652], [9.193, 12.059, 3.663], [13.836, 1.497, 2.355]], "Ge": [[1.106, 7.597, 11.031], [3.491, 0.862, 1.03], [5.083, 12.071, 6.983], [7.155, 1.429, 10.252], [8.031, 3.725, 12.823], [13.687, 5.0, 4.043], [4.977, 9.419, 0.476], [8.688, 9.036, 6.983], [2.236, 3.818, 10.097], [11.238, 3.106, 5.562], [7.595, 12.045, 12.036], [7.354, 6.681, 4.104], [3.417, 6.236, 7.207], [7.929, 6.1, 1.725], [0.289, 1.956, 13.847], [0.047, 5.376, 0.326], [13.75, 7.311, 5.082], [8.757, 10.044, 0.886], [1.52, 10.307, 12.644], [10.383, 11.547, 5.757], [13.489, 4.419, 7.657], [7.497, 7.437, 12.151], [0.092, 0.114, 12.215], [10.602, 0.209, 3.815], [5.309, 3.034, 7.762]], "Se": [[0.045, 3.081, 5.688], [8.368, 5.329, 5.843], [11.854, 0.565, 11.194], [2.687, 12.698, 6.826], [6.191, 5.388, 12.531], [1.334, 4.477, 2.274], [1.806, 13.765, 2.436], [8.604, 13.476, 10.396], [1.228, 10.7, 3.948], [5.511, 8.818, 11.95], [11.187, 4.696, 7.536], [9.651, 11.391, 13.027], [8.834, 11.353, 7.569], [2.941, 6.01, 10.754], [2.052, 9.729, 10.353], [9.04, 4.03, 1.061], [2.993, 3.609, 7.722], [3.548, 5.529, 4.77], [0.787, 6.567, 7.339], [4.986, 9.911, 5.877], [4.884, 11.666, 9.59], [12.446, 3.526, 13.43], [11.125, 0.785, 7.656], [12.238, 6.759, 1.529], [6.53, 1.919, 12.534], [9.657, 3.852, 11.115], [5.292, 0.932, 8.869], [13.538, 11.758, 12.986], [11.433, 4.442, 3.49], [11.934, 0.048, 1.849]]}}, "run_times": ["melt and quench on a learned NEP in LAMMPS, and an anneal on PET-MAD-S 1.6, 6 runs (97 to 101 atoms): 1,034 to 1,129 s each on 4 vCPUs (AMD EPYC).", "r²SCAN+rVV10 relaxation in VASP, 6 runs (97 to 101 atoms): 365 to 800 s each on 16 vCPUs (AMD EPYC).", "r²SCAN response to a field in VASP, 2 runs (97 to 101 atoms): 2,022 to 14,289 s each on 16 vCPUs (AMD EPYC).", "r²SCAN+rVV10 elastic constants in VASP, 6 runs (97 to 101 atoms): 551 to 965 s each on 16 vCPUs (AMD EPYC, Intel Xeon).", "HSE06 levels in VASP, 4 runs (97 to 101 atoms): 110 to 212 s each on 16 vCPUs (AMD EPYC, Intel Xeon).", "r²SCAN optical spectrum in VASP, 4 runs (97 to 101 atoms): 431 to 613 s each on 16 vCPUs (AMD EPYC).", "r²SCAN response to a field in VASP, with no result, 2 runs: 74 to 99 s each on 16 vCPUs (AMD EPYC).", "r²SCAN+rVV10 force constants in VASP (101 atoms): 624 s on 16 vCPUs (AMD EPYC)."]}